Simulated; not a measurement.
{"formula": "SnSeS", "space_group": "P3m1", "property": "orbital make-up of the electronic states", "method": {"name": "r²SCAN+rVV10, with Löwdin's projections of the states", "program": "our DFT code", "known_error": "In our tests on 61 crystals, our DFT code and VASP agreed within 0.05 eV on a centre and 1 point on a share nine times in ten, but another choice of orbitals often changes a share by 10 to 60% of itself, and typically moves a centre by 0.1 eV, or by 0.3 for an early metal's d and 0.7 for a metal's p."}, "notes": ["Our DFT code projects the states on free atoms' orbitals, made orthogonal by Löwdin's method, and our own script averages over energy, so counts and shares are approximate.", "A shell's centre is the mean energy of the middle 80% of its filled states, over all its element's atoms, and its marks are the means around their 10% and 90% points. Its count includes its share of the bonds, so a formally empty shell has one too.", "Energies are from the valence-band top, and states are counted down to −17 eV. A shell may have gaps between its marks, so its centre is a mean and needn't be a level. Weight in a distant band can pull a mark far out, and the centre too.", "The shares of the highest filled and the lowest empty state are means over any states that are degenerate with them. Those within 0.3 eV can differ, since a flatter band nearby can outweigh that state.", "The rest of the states lies in shells that aren't named, such as most elements' outer s, or in no orbital, as between the atoms.", "These states are calculated without spin–orbit coupling, which would split Se 4p and Sn 5p.", "The remaining notes are on the crystal's structure and ground state.", "The gap in r²SCAN+rVV10 is typically 20 to 30% too narrow, by our tests.", "With spin–orbit coupling a gap in r²SCAN+rVV10 is usually too narrow, so it needn't be nearer the real one than the gap without."], "structure": {"cell": {"a": 3.744, "c": 6.097}, "sites": [["Sn", "1a", 0, 0, 0], ["Se", "1b", "1/3", "2/3", 0.2611], ["S", "1c", "2/3", "1/3", 0.7624]], "relaxed_in": "r²SCAN+rVV10", "starting_structure": "a calculated one from the Materials Project"}, "values": {"filled_shells": {"Sn 5s": {"electrons_per_atom": 1.2, "centre_eV": -7.52, "lower_mark_eV": -13.4, "upper_mark_eV": -5.3}, "Sn 5p": {"electrons_per_atom": 2.0, "centre_eV": null, "lower_mark_eV": null, "upper_mark_eV": -1.7}, "Se 4p": {"electrons_per_atom": 4.4, "centre_eV": -1.83, "lower_mark_eV": -5.2, "upper_mark_eV": -0.3}, "S 3p": {"electrons_per_atom": 4.5, "centre_eV": -2.22, "lower_mark_eV": -5.4, "upper_mark_eV": -0.5}}, "shares_within_0.3_eV_of_the_valence_band_top_percent": {"Se 4p": 66, "S 3p": 29, "Sn 5p": 3, "the rest": 2}, "shares_within_0.3_eV_of_the_conduction_band_bottom_percent": {"Sn 5s": 37, "Se 4p": 28, "S 3p": 26, "Sn 5p": 2, "the rest": 8}, "shares_of_the_highest_filled_state_percent": {"Se 4p": 77, "S 3p": 17, "Sn 5p": 3, "the rest": 2}, "shares_of_the_lowest_empty_state_percent": {"Sn 5s": 38, "Se 4p": 28, "S 3p": 26, "the rest": 8}}, "ground_state": {"method": "r²SCAN+rVV10", "program": "our DFT code", "energy_above_hull_meV_per_atom": 14, "magnetic_order": "none"}, "notes_on_the_results": {"notes": ["Part of Sn 5p lies far down, among the s bands, which pull its lower mark down to −12.8 eV, and can pull its centre too, which comes out at −5.39 eV, so neither is given as a value.", "The remaining notes are on the crystal's structure and ground state.", "Another structure of this formula, one from OQMD in space group Pmn2_1, lies 9 meV per atom below the crystal."]}, "run_times": {"this_property": ["Our DFT code, r²SCAN+rVV10 single point with density of states (3 atoms, 256 k-points, 2,601-point k-mesh for the density of states): 17 s on 4 vCPUs (AMD EPYC)."]}}